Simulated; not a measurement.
{"formula": "PdTiO4", "space_group": "I4_1md", "property": "point defect", "of": {"defect": "Eu on Pd's site"}, "method": {"name": "r²SCAN supercell at one k-point, searched from several starting structures in PBEsol, corrected for its size, and set against HSE06's band edges", "program": "VASP 6.6.1, with our DFT code for the band edges and the permittivity, and pydefect 0.10.1 for the correction", "known_error": "Levels of a 4f shell weren't checked against measurement, but in r²SCAN Eu's lay 1.1 and 2.9 eV nearer the valence band, in two crystals, than an empirical model of spectra puts them; formation energies were 0.5 eV off for Schottky and Frenkel pairs, nearly all in halides, and a like calculation of neutral oxygen vacancies was 0.8 eV off."}, "notes": ["Charges from +1 to −3 were calculated, in a supercell of 96 atoms whose images lie 11.0 Å apart. There, at one mean-value k-point, away from Γ, VASP relaxed 18 defect structures with PBEsol, and then, with r²SCAN, the best at each charge that the defect held. A relaxation stops, often at its first step in the second functional, once it is predicted to gain under 4 meV more in the first or 8 meV in the second, and that gain is counted. One that runs out of steps may have up to 50 meV left. The size correction (after Kumagai and Oba) uses a static permittivity of 30 to 51 by axis.", "Where Eu has a partly filled d or f shell, its levels are less sure, since r²SCAN misplaces such a shell. Spin–orbit coupling is left out, though it is strong in the f shell of Eu.", "Each charge's spin was set by Hund's rule. Only the nearest neighbours are listed, so longer bonds may be left out."], "caution": "Some of these results are doubtful; see the notes after them.", "values": {"stable_charges": null, "transition_levels": null, "formation_energy_with_fermi_level_at_valence_band_top_eV": null, "formation_energy_with_fermi_level_in_mid_gap_eV": null}, "structure": {"cell": {"a": 6.477, "c": 6.044}, "sites": [["Pd", "4a", 0, 0, 0], ["Ti", "4a", 0, 0, 0.4919], ["O", "8b", 0, 0.305, 0.5038], ["O", "8b", 0, 0.306, 0.99]], "relaxed_in": "r²SCAN", "starting_structure": "a calculated one from the Alexandria database"}, "ground_state": {"method": "r²SCAN", "program": "our DFT code", "energy_above_hull_meV_per_atom": 27, "magnetic_order": "none"}, "notes_on_the_results": {"notes": ["The band edges are HSE06's, by our DFT code, 2.2 eV apart. Aligned by the mean electrostatic potential, HSE06's valence-band top lies 0.95 eV below r²SCAN's, and its conduction-band bottom 0.40 eV above r²SCAN's, whose gap is 0.81 eV with the supercell's settings. Unless it is said below, a deep level stays put while those edges move, so its depth changes by that edge's shift.", "The defect's levels aren't settled, since at a charge of −3 a run didn't finish or didn't settle.", "The study goes on without counting those runs of the defect, so none of the numbers below is settled. That leaves no calculated state at a charge of −3, though one there may be stable. It may lie far lower, so any formation energy below may be far too high, and any charge beyond those that were calculated is a guess. As the Fermi level rises through the gap, the defect's charge goes from 0 to −1. (0/−1) lies 1.08 eV above the valence-band top and 1.07 eV below the conduction-band bottom.", "At a charge of −1, with six unpaired electrons and 95% of the atoms' spin on one Eu, it has 6 O at 2.19 to 2.24 Å, where Pd had 6 O at 1.98 to 2.01 Å. At a charge of 0, with five unpaired electrons and 85% of the atoms' spin on one Eu, it has 6 O at 2.14 to 2.22 Å, where Pd had 6 O at 1.98 to 2.01 Å.", "Formation energy, not settled: 2.19 eV with the Fermi level in mid-gap (2.19 eV at the valence-band top and 1.12 eV at the conduction-band bottom), with chemical potentials, counted from the elements at 0 K, of −8.38 eV for Eu and −1.06 eV for Pd, in equilibrium with solid PdO₂ (structure by analogy), solid Pd₂O₃ from OQMD and solid Eu₂Pd₂O₇ (structure by analogy). By these energies the crystal can't form from O₂ at 1000 K and 1 bar (−1.10 eV for O), so, of the growths that its competing phases allow, the one that needs the least of that gas is taken, whether or not it is the best. These energies put the crystal 27 meV per atom above its competing phases of other formulas, which is within the functional's error, so it is taken as level with them, which narrows the chemical potentials' range or fixes them.", "At a charge of −1 the defect can capture a hole from the valence-band top, which frees 1.08 eV. Its luminescence isn't settled, since its levels aren't, so these numbers are only for information. The atoms then move, by 0.7 amu^½ Å in mass-weighted distance, and give 0.19 eV to phonons, so the emission peaks at 0.89 eV. Of that relaxation, 0.10 eV is the correction for the cell's size, mostly for the ions' polarisation beyond it. The motion and its forces are only those within the cell. By the forces that set off that motion, the phonons' mean energy is 63 meV, and so the Huang–Rhys factor is 3.0. That makes the band 0.26 eV wide at half its height in the cold, and 0.28 eV at 300 K. The two states' parabolas cross 1.1 eV up, which is the classical barrier to capture without light. Any error in HSE06's gap passes into these energies.", "The remaining notes are on the crystal's structure and ground state.", "In our tests on compounds of Rh, Ir, Pd, Pt or Au with oxygen or a halogen, so narrow a gap in r²SCAN was typically 45 to 65% narrower than HSE06's, which may itself be too wide."]}, "run_times": {"this_property": ["Our DFT code, r²SCAN single point (12 atoms, 72 k-points): 9 s on 4 vCPUs (Intel Xeon).", "Our DFT code, HSE06 single point with band energies (12 atoms, 5×5×5 k-mesh, bands at 5 k-points): 54 s on 16 vCPUs (Intel Xeon).", "Our DFT code, r²SCAN single point with band energies (12 atoms, 192 k-points, bands at 4 k-points): 11 s on 4 vCPUs (Intel Xeon).", "Our DFT code, r²SCAN DFPT Γ-point phonons, permittivity and Born charges with their ground state (12 atoms, 192 k-points, further k-points of its own for the field's response): 56 s on 16 vCPUs (Intel Xeon).", "pydefect, finite-size charge corrections, 17 runs: 2 to 4 s each on 4 vCPUs, summing to 39 s.", "Its runs, timed or not, include those on the perfect crystal, and any on an element, but not those behind its hull of competing phases."]}}